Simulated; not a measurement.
{"formula": "Ni5Pt4Au", "space_group": "P4/mmm", "property": "magnetocrystalline anisotropy and orbital moments", "method": {"name": "r²SCAN with spin–orbit coupling, in the projected form, by second variation, summed by tetrahedra", "program": "dft", "known_error": "On 20 ferromagnetic metals in our tests, given their measured structures and orders, it had the measured easy direction for 16 and the anisotropy constant within a factor of two for 10, but another order can reverse its sign. r²SCAN has no unique form for spins that can tilt. On 60 random magnets with small cells, in the DFT code but with smearing, older PAW data and coarser k-meshes, the spin–orbit part in its multicollinear form, which we trust less, differed from the projected form's by a median of 21%, and had the other sign for 6. In the projected form, second variation came within 10% of self-consistent runs for 56 of the 58 of those that had both."}, "notes": ["These values belong to the calculated collinear order, which may well not be the real one, and another order would have others.", "The anisotropy field is 2K/M, the magnetic hardness is √(K/μ₀M²), and the bound on the energy product is for a coercivity as large as that field.", "With so heavy an element, second variation can be a third off a self-consistent result.", "The anisotropy is for 0 K, and includes the dipolar energy. We haven't tested the orbital moments against measurements.", "An element's sites are numbered as they come in the structure.", "The remaining notes are on the crystal's structure and ground state.", "r²SCAN can give a metal moments that are too large, or that the real one lacks, and can choose the wrong order."], "caution": "The crystal's structure or ground state is in some doubt; see the notes after the results.", "values": {"anisotropy_constant_MJ_per_m3": 1.74, "anisotropy_energy_meV_per_magnetic_atom": 0.29, "easy_axis": "c", "direction_is_clear_of_the_k_point_error": true, "anisotropy_field_T": 8.5, "magnetic_hardness_parameter": 2.87, "bound_on_the_energy_product_kJ_per_m3": 53, "spin_magnetisation_T": 0.51, "orbital_moments_μB": {"spins along c": {"Ni1": 0.057, "Ni2": 0.045, "Ni3": 0.045, "Pt1": 0.09, "Pt2": 0.1, "Au": 0.009}, "spins along a": {"Ni1": 0.021, "Ni2": 0.007, "Ni3": 0.03, "Pt1": 0.112, "Pt2": 0.119, "Au": 0.02}}}, "structure": {"cell": {"a": 2.724, "c": 17.915}, "sites": [["Ni", "1a", 0, 0, 0], ["Ni", "2g", 0, 0, 0.1982], ["Ni", "2g", 0, 0, 0.3945], ["Pt", "2h", 0.5, 0.5, 0.099], ["Pt", "2h", 0.5, 0.5, 0.297], ["Au", "1d", 0.5, 0.5, 0.5]], "relaxed_in": "r²SCAN", "starting_structure": "a calculated one from the Alexandria database"}, "ground_state": {"method": "r²SCAN", "program": "dft", "energy_above_hull_meV_per_atom": 32, "magnetic_order": "ferromagnetic", "kind_of_order_is_decided_in_this_method": false}, "notes_on_the_results": {"notes": ["Spin–orbit coupling is added to the collinear state by second variation. In r²SCAN the spin moments within atomic spheres are Ni1 1.00, Ni2 0.98, Ni3 0.86, Pt1 0.39, Pt2 0.40 μB. The magnetic atoms are taken to be those of Ni1, Ni2 and Ni3.", "The easy axis is c. Spins at right angles to it, along a, cost 0.288 meV per magnetic atom more, so K = 1.74 MJ/m³, to within about 0.22 from the k-points and how they are summed.", "In meV per magnetic atom, the energy along a less that along c is made of +0.363 from spin–orbit coupling in second variation with smearing, −0.072 from removing the smearing and −0.002 from the dipolar fields between the atoms (without a sample's shape). Half the change in each element's spin–orbit energy is Ni +0.412, Pt +0.116, Au −0.062. That splits what two elements cause together equally between them, and would add up to the first part if second order were exact.", "Orbital moments are means over a site's atoms, projected on orthogonalised (Löwdin) atomic orbitals, in second variation, and positive where parallel to the atom's spin.", "The dipolar part is summed over the spin density of the run without spin–orbit coupling. It leaves out each atom's field on itself, taking an atom to be all the points that lie nearest to it.", "In its projected form, r²SCAN sees the spin density only along the direction that is being tested, so a tilt of the spins away from that direction has no exchange field.", "The finest k-mesh has 10,800 points. The directions' energies are summed on it by tetrahedra, which have no smearing but converge more slowly with the k-mesh. The density, the spin and orbital moments and the elements' shares have a Gaussian smearing of 0.1 eV. The PAW data and the cutoff, of 627 eV, are the defaults of the DFT code.", "The remaining notes are on the crystal's structure and ground state.", "The magnetic order is undecided, since the lowest states are too close to rank with confidence."]}, "run_times": {"this_property": ["r²SCAN single point (10 atoms, 400 k-points, spin-polarised): 56 s on 4 vCPUs (Intel Xeon).", "NumPy and SciPy, dipolar sum over the spin density: 7 s on 4 vCPUs (Intel Xeon).", "r²SCAN single point with force-theorem magnetic anisotropy, continued from the converged state, 2 runs (10 atoms, 400 k-points, spin-polarised): 5.3 min (3,200-point k-mesh for the non-self-consistent bands) and 12 min (10,800-point k-mesh for the non-self-consistent bands) on 4 vCPUs (Intel Xeon).", "Together these used 72 vCPU-minutes."]}}